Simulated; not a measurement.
{"formula": "CaN2F2", "space_group": "C2/m", "property": "orbital make-up of the electronic states", "method": {"name": "r²SCAN+rVV10, with Löwdin's projections of the states", "program": "our DFT code", "known_error": "In our tests on 61 crystals, our DFT code and VASP agreed within 0.05 eV on a centre and 1 point on a share nine times in ten, but another choice of orbitals often changes a share by 10 to 60% of itself, and typically moves a centre by 0.1 eV, or by 0.3 for an early metal's d and 0.7 for a metal's p."}, "notes": ["Our DFT code projects the states on free atoms' orbitals, made orthogonal by Löwdin's method, and our own script averages over energy, so counts and shares are approximate.", "A shell's centre is the mean energy of the middle 80% of its filled states, over all its element's atoms, and its marks are the means around their 10% and 90% points. Its count includes its share of the bonds, so a formally empty shell has one too.", "What a shell has below the lowest energy that is counted, as in the 2s bands of N, O and F, is left out, so its count can be short.", "Energies are from the valence-band top, and states are counted down to −12 eV. A shell may have gaps between its marks, so its centre is a mean and needn't be a level. Weight in a distant band can pull a mark far out, and the centre too.", "The shares of the highest filled and the lowest empty state are means over any states that are degenerate with them. Those within 0.3 eV can differ, since a flatter band nearby can outweigh that state.", "The rest of the states lies in shells that aren't named, such as most elements' outer s, or in no orbital, as between the atoms. Most metals' empty p shells aren't projected on, so their neighbours' counts and shares take in part of that weight.", "The empty d shell of Ca is projected on for the shares, and not for the counts.", "The d shell of Ca is wide enough to take in part of the neighbours' states, so its weight in the filled states can be too high.", "The remaining notes are on the crystal's structure and ground state.", "The gap in r²SCAN+rVV10 is typically 20 to 30% too narrow, by our tests."], "values": {"filled_shells": {"N 2p": {"electrons_per_atom": 3.0, "centre_eV": -3.11, "lower_mark_eV": -5.0, "upper_mark_eV": -1.9}, "F 2p": {"electrons_per_atom": 5.8, "centre_eV": -0.71, "lower_mark_eV": -1.4, "upper_mark_eV": -0.1}}, "shares_within_0.3_eV_of_the_valence_band_top_percent": {"F 2p": 97, "N 2p": 1, "Ca 3d": 1, "the rest": 2}, "shares_within_0.3_eV_of_the_conduction_band_bottom_percent": {"N 2p": 93, "Ca 3d": 2, "the rest": 5}, "shares_of_the_highest_filled_state_percent": {"F 2p": 96, "N 2p": 2, "Ca 3d": 1, "the rest": 1}, "shares_of_the_lowest_empty_state_percent": {"N 2p": 91, "Ca 3d": 4, "F 2p": 1, "the rest": 5}}, "structure": {"cell": {"a": 6.192, "b": 3.591, "c": 7.591, "beta": 99.43}, "sites": [["Ca", "2a", 0, 0, 0], ["N", "4i", 0.4417, 0, 0.4375], ["F", "4i", 0.3088, 0, 0.8754]], "relaxed_in": "r²SCAN+rVV10", "starting_structure": "a calculated one from the Alexandria database"}, "ground_state": {"method": "r²SCAN+rVV10", "program": "our DFT code", "energy_above_hull_meV_per_atom": 123, "magnetic_order": "none"}, "run_times": {"this_property": ["Our DFT code, r²SCAN+rVV10 single point with density of states, 2 runs (5 atoms, 256 k-points, 2,592-point k-mesh for the density of states): 9 to 10 s each on 16 vCPUs (AMD EPYC).", "Of these, the runs added for the analysis of the shells (methods run: r²SCAN+rVV10) used 2.4 vCPU-minutes.", "Of these, the runs added for the analysis of the band edges (methods run: r²SCAN+rVV10) used 2.7 vCPU-minutes.", "A calculation may also rest on runs that weren't added for it."]}}